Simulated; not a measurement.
{"formula": "YHf4Rh5", "space_group": "P4/mmm", "property": "relaxed structure and formation energy", "method": {"name": "r²SCAN", "program": "dft", "known_error": "On alloys and other crystals with few anions or none in our tests, it missed measured formation enthalpies by 0.05 eV per atom and volumes by 1.5% on average. Its competing phases and elements may have used any of our builds. Put on one zero, their energies agreed within 0.13 meV per atom in nine of ten, but about one magnetic run in fifty ended in another state."}, "notes": ["A learned potential took the relaxation's first steps, and DFT finished it. No distortion of lower symmetry was looked for, except any that an order of spins or orbitals brings, so the crystal may be unstable against one.", "The values with spin–orbit coupling rest on a further run, with no atom moved. All the others leave it out.", "The hull is built from a list of measured and predicted phases of these elements, in the same method. Most of those were relaxed by a learned potential and then loosely by DFT, which in a few left the potential's cell as it was.", "In our tests the cohesive energies of 22 transition metals missed by 0.4 eV per atom on average, and a compound carries its elements' errors in proportion.", "The states at the Fermi level are averaged over about 0.1 eV.", "A label such as Hf1 counts that element's sites, in the structure's order.", "The formation energy is relative to hcp Y (ferromagnetic in r²SCAN, unlike the real metal; the moments lower that metal by about 40 meV per Y atom), hcp Hf and fcc Rh.", "Our list of phases has no other structure of this formula, so none was compared."], "values": {"formation_energy_eV_per_atom": -0.905, "energy_above_hull_meV_per_atom": 26, "cohesive_energy_eV_per_atom": 6.58, "band_gap_eV": 0.0, "states_at_fermi_level_per_eV_per_atom": 0.65, "unenhanced_sommerfeld_coefficient_mJ_per_K2_per_mol_of_atoms": 1.53, "density_g_per_cm3": 12.21, "volume_Å3_per_atom": 17.91, "magnetic_order": "none", "formation_energy_with_spin_orbit_eV_per_atom": -0.91, "band_gap_with_spin_orbit_eV": 0.0, "states_at_fermi_level_with_spin_orbit_per_eV_per_atom": 0.65, "dimensions_of_bonding": 3, "is_polar": false, "nearest_neighbours_Å": {"Hf–Rh": 2.71, "Y–Rh": 3.12}, "neighbours": {"Y": "8 Rh at 3.12 Å, 4 Y at 3.26 Å and 2 Hf at 3.53 Å", "Hf1": "8 Rh (4 at 2.71 and 4 at 2.88 Å), 5 Hf (4 at 3.26 and 1 at 3.29 Å) and 1 Y at 3.53 Å", "Hf2": "8 Rh (4 at 2.78 and 4 at 2.81 Å) and 6 Hf (1 at 3.23, 4 at 3.26 and 1 at 3.29 Å)", "Rh1": "8 Hf at 2.81 Å and 6 Rh (2 at 3.18 and 4 at 3.26 Å)", "Rh2": "4 Hf at 2.71 Å, 4 Y at 3.12 Å and 5 Rh (1 at 3.15 and 4 at 3.26 Å)", "Rh3": "8 Hf (4 at 2.78 and 4 at 2.88 Å) and 6 Rh (1 at 3.15, 1 at 3.18 and 4 at 3.26 Å)"}, "lowest_mixture_of_other_formulas": [{"formula": "HfRh", "space_group": "Cmcm", "share_of_atoms": 0.8, "formation_energy_eV_per_atom": -0.946, "structure_is_by_analogy": true}, {"formula": "YRh", "space_group": "Pm-3m", "share_of_atoms": 0.2, "formation_energy_eV_per_atom": -0.874, "structure_is_from": "the Materials Project"}], "energy_above_that_mixture_meV_per_atom": 26}, "structure": {"cell": {"a": 3.259, "c": 16.865}, "sites": [["Y", "1a", 0, 0, 0], ["Hf", "2g", 0, 0, 0.2095], ["Hf", "2g", 0, 0, 0.4043], ["Rh", "1d", 0.5, 0.5, 0.5], ["Rh", "2h", 0.5, 0.5, 0.1246], ["Rh", "2h", 0.5, 0.5, 0.3116]], "relaxed_in": "r²SCAN", "before_relaxation": {"source": "a calculated one from the Alexandria database", "space_group": "P4/mmm", "cell": {"a": 3.282, "c": 16.855}, "sites": [["Y", "1a", 0, 0, 0], ["Hf", "2g", 0, 0, 0.2079], ["Hf", "2g", 0, 0, 0.4034], ["Rh", "1d", 0.5, 0.5, 0.5], ["Rh", "2h", 0.5, 0.5, 0.1228], ["Rh", "2h", 0.5, 0.5, 0.3104]]}}, "notes_on_the_results": {"notes": ["No lower state came from starting with parallel or opposed spins."]}, "run_times": {"relaxation_and_ground_state": ["The learned potential PET-MAD, first guess at the structure, which DFT may not use (10 atoms): 15 s on 4 vCPUs (AMD EPYC).", "r²SCAN single point, 10 runs (10 atoms): from 17 s (256 k-points, light settings) to 53 s (256 k-points, spin-polarised, light settings) on 4 vCPUs (AMD EPYC), summing to 4.9 min.", "r²SCAN single point, 2 runs (20 atoms, 128 k-points, spin-polarised, light settings): 20 to 21 s each on 16 vCPUs (AMD EPYC).", "r²SCAN relaxation (10 atoms, 256 k-points, 5 steps): 13 s on 16 vCPUs (AMD EPYC).", "r²SCAN single point with band energies (10 atoms, 288 k-points, bands at 141 k-points): 20 s on 16 vCPUs (AMD EPYC).", "r²SCAN single point with density of states (10 atoms, 98 k-points, 784-point k-mesh for the density of states): 27 s on 4 vCPUs (AMD EPYC).", "r²SCAN+SOC single point with density of states (10 atoms, 98 k-points, 784-point k-mesh for the density of states): 27 s on 16 vCPUs (AMD EPYC).", "Together these used 49 vCPU-minutes."]}}